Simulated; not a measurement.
{"formula": "YCd", "space_group": "Pm-3m", "property": "optical response and colour of a metal", "method": {"name": "r²SCAN", "program": "dft", "known_error": "In our tests on 21 metals, its reflectance near 633 nm missed the measured one by 4 percentage points in the median, but by 19 to 28 in copper, TiN and AuAl₂, and in an earlier test by 38 in VN."}, "notes": ["The spectrum is that of independent particles, without local fields or spin–orbit coupling. The free electrons' damping isn't calculated, but taken as 0.1 eV. The transitions between bands are smeared by 0.1 eV, and their lifetimes, which would smooth peaks and dips, are left out.", "A reflectance is a flat surface's at normal incidence, and the colour is that of its mirror reflection in daylight. They and ε are means over polarisations. The film is free-standing and has that mean ε, and the sunlight is AM1.5G. The sphere is far smaller than the wavelength, and a value for a range is a mean over photon energy. The dip is the lowest clear local minimum from 390 to 750 nm, and its place is only rough.", "The lowest plasmon is taken as the first energy at which ε₁ rises through zero with an ε₂ under 2, or under 5 if that zero is sharp. The strongest peak of energy loss can lie far higher. Over 8 eV ε₁ often grazes zero, so the plasmon can be many eV wide, and another zero could have counted. Its energy hasn't been tested against measurement."], "values": {"unscreened_plasma_energy_of_free_electrons_eV": 4.35, "lowest_plasmon_eV": 12.18, "interband_onset_eV": null, "reflectance_percent": {"450 nm": 45, "550 nm": 48, "633 nm": 49, "650 nm": 49}, "permittivity_at_633_nm": {"ε1": 1.4, "ε2": 16}, "dip_in_reflectance": {"wavelength_nm": 410, "reflectance_percent": 44}, "interband_ε2": {"0.5 eV": 3.7, "0.75 eV": 2.7, "1 eV": 12, "1.25 eV": 22, "1.5 eV": 19, "2 eV": 16, "3 eV": 12, "5 eV": 4.7}, "colour_CIELAB": {"L*": 75, "a*": -1, "b*": 2, "C*": 3}, "sunlight_absorbed_by_an_opaque_piece_percent": 48, "daylight_through_a_10_nm_film_percent": 29, "absorption_of_a_small_sphere_in_water_um2_per_um3": {"400 to 700 nm": 18, "700 to 1350 nm": 6.2}, "mean_interband_ε2_from_800_to_2500_nm": 12}, "structure": {"cell": {"a": 3.737}, "sites": [["Y", "1a", 0, 0, 0], ["Cd", "1b", 0.5, 0.5, 0.5]], "relaxed_in": "r²SCAN", "starting_structure": "a measured one from the Crystallography Open Database"}, "ground_state": {"method": "r²SCAN", "program": "dft", "energy_above_hull_meV_per_atom": 0, "magnetic_order": "none"}, "notes_on_the_results": {"notes": ["The mean ε₁ first rises through zero at 0.86 eV, but with an ε₂ of 6.8 that is too damped to count as a plasmon. The lowest zero that is sharp, or has little loss, is the plasmon at 12.18 eV.", "Up to 8 eV, the mean ε₂ of the transitions between bands has local peaks of 23 at 1.3 eV, 14 at 3.3 eV and 8.1 at 6.1 eV. It is already over 1 at 0.3 eV, the lowest energy that is looked at, so no onset is given. A clear window, in which it stays under 1 just above the plasmon, is looked for only where the plasmon lies under 5 eV.", "Between 0.5 and 5 eV, a small sphere of it in water absorbs with its most prominent peak at 4.66 eV, where its cross-section for each volume is 105 μm² per μm³ and ε is −2.1 + 4.3i. The sphere's plasmon needs ε₁ near −3.5 and a small ε₂."]}, "run_times": {"this_property": ["r²SCAN single point with independent-particle optics (2 atoms, 1,024 k-points, 21 empty bands): 21 s on 4 vCPUs (AMD EPYC)."]}}